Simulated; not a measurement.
{"formula": "ScRhSi", "space_group": "Pnma", "property": "electron–phonon coupling and superconductivity", "method": {"name": "Harmonic phonons and their coupling to the electrons by linear response in r²SCAN, without spin–orbit coupling, and then the isotropic Eliashberg equations, with an assumed μ* of 0.13, the conventional value (arXiv:cond-mat/9604124), which we take at the phonons' root mean square energy", "program": "dft", "known_error": "In our tests on 39 superconductors it gave 0.3 to 5.5 times the measured transition temperature, and typically 1.3 times, on 20 its λ was typically 1.5 times the value inferred from experiment, and a few metals that hardly superconduct, or don't, got transitions of up to 12 K."}, "notes": ["The mesh of phonons stands for a supercell 12 Å wide. The electrons' smearing of 0.4 eV, with which the phonons were calculated, can hide a weak charge-density wave. For the sums over the Fermi surface, the phonons and their coupling were interpolated onto a much denser mesh.", "A transition temperature of zero means that none was found down to 0.1 K."], "caution": "Some of these results are doubtful; see the notes after them.", "structure": {"cell": {"a": 6.513, "b": 4.059, "c": 7.219}, "sites": [["Sc", "4c", 0.0075, 0.25, 0.1905], ["Rh", "4c", 0.1556, 0.25, 0.5636], ["Si", "4c", 0.2872, 0.25, 0.8866]], "relaxed_in": "r²SCAN", "starting_structure": "a calculated one from the Materials Project"}, "values": {"electron_phonon_coupling_lambda": 0.28, "lambda_by_the_element_that_moves": {"Sc": 0.09, "Rh": 0.12, "Si": 0.07}, "three_lowest_branches_share_of_lambda_percent": 18, "most_strongly_coupled_share_of_the_zone_that_gives_half_of_lambda_percent": 43, "superconducting_temperature_K": 0.0, "superconducting_temperature_at_other_mu_star_K": {"0.10": 0, "0.16": 0}, "superconducting_temperature_anisotropic_K": 0.0, "sommerfeld_coefficient_with_phonon_enhancement_mJ_per_K2_per_mol_of_formula_units": 3.1, "states_of_both_spins_at_fermi_level_per_eV_per_atom": 0.34, "plasma_energy_eV": 2.7, "root_mean_square_fermi_speed_1e6_m_per_s": 0.36, "coupling_weighted_logarithmic_mean_phonon_energy_meV": 21, "coupling_weighted_root_mean_square_phonon_energy_meV": 26, "lambda_times_mean_square_phonon_energy_meV2": 190, "phonon_energy_below_which_half_of_lambda_lies_meV": 21, "highest_phonon_energy_meV": 50}, "ground_state": {"method": "r²SCAN", "program": "dft", "energy_above_hull_meV_per_atom": 0, "magnetic_order": "none"}, "notes_on_the_results": {"notes": ["With an eighth of the points on the mesh for the Fermi surface, λ comes out within 1%. The full mesh's density of states is within 3% of the converged one. The phonons' own mesh wasn't refined. At q = (0, 0, 0.5), q = (0, 0.5, 0), q = (0, 0.5, 0.5), q = (0.5, 0, 0.5), q = (0.5, 0.5, 0) and q = (0.5, 0.5, 0.5) in the reciprocal axes of the cell that is given, where a distortion would double the primitive cell, the phonons are merely interpolated, so an instability there could be missed.", "The remaining notes are on the crystal's structure and ground state.", "Learned potentials relaxed some other structures of this formula and put them higher, and DFT didn't calculate them, so one may still be lower."]}, "run_times": {"this_property": ["r²SCAN single point, 2 runs (12 atoms): 9 s (54 k-points) and 32 s (450 k-points) on 4 vCPUs (Intel Xeon).", "r²SCAN relaxation (12 atoms, 224 k-points, 3 steps): 4 s on 16 vCPUs (AMD EPYC).", "r²SCAN DFPT electron–phonon coupling with its ground state, Boltzmann resistivity and Eliashberg equations (12 atoms, 324 k-points, 12-point q-mesh, 6,144-point fine k- and q-mesh): 40 min on 60 vCPUs (Intel Xeon).", "Together these used 40 vCPU-hours."]}}